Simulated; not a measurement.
{"formula": "Ag2ZnGeS4", "space_group": "I-4", "property": "Bader charges", "method": {"name": "r²SCAN, with Bader's analysis of the density", "program": "our DFT code", "known_error": "In our tests on over 100 crystals, our DFT code's and VASP's mean charges of an element differed by 0.01 e in the median, and by about 0.3 e at most, in perchlorates, where our DFT code's match a calculation with all the electrons."}, "notes": ["A Bader charge is not an oxidation state: in a salt it's usually smaller, and in an alloy it also counts how the atoms share the space.", "Our own script averages the atoms' charges, and gives any maximum of the density on a bond between two like atoms of a non-metal or metalloid to those atoms.", "The remaining notes are on the crystal's structure and ground state.", "r²SCAN puts Cu's and Ag's filled d levels too high, so such a compound's gap is typically 0.6 to 1.1 eV too narrow, and can close."], "values": {"mean_charges_e": {"Ag": 0.45, "Zn": 0.97, "Ge": 1.43, "S": -0.83}, "mean_basin_volumes_Å3": {"Ag": 21.8, "Zn": 13.2, "Ge": 13.0, "S": 25.5}}, "structure": {"cell": {"a": 5.744, "c": 10.411}, "sites": [["Ag", "2a", 0, 0, 0], ["Ag", "2c", 0, 0.5, 0.25], ["Zn", "2b", 0, 0, 0.5], ["Ge", "2d", 0, 0.5, 0.75], ["S", "8g", 0.2101, 0.2598, 0.6275]], "relaxed_in": "r²SCAN", "starting_structure": "a calculated one from the Materials Project"}, "ground_state": {"method": "r²SCAN", "program": "our DFT code", "energy_above_hull_meV_per_atom": 0, "magnetic_order": "none"}, "run_times": {"this_property": ["Our DFT code, r²SCAN single point with Bader charges (8 atoms, 245 k-points): 12 s on 4 vCPUs (AMD EPYC)."]}}